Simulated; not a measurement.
{"formula": "BeZnSn2As4", "space_group": "I-42m", "property": "dielectric response", "method": {"name": "r²SCAN perturbation theory, at 0 K", "program": "dft", "known_error": "In our tests against measurements, in r²SCAN, electronic permittivities of main-group and closed-shell compounds were typically 4% too high (65 crystals), and static ones under 20 were 4% off (85, mostly measured at room temperature)."}, "notes": ["In our tests on crystals that have gaps under 1.5 eV and no Pb or Bi, the electronic permittivity was up to 40% off.", "The indices and the reflectance, at normal incidence, hold well below the gap and above the vibrations, and the polarisability is by Clausius and Mossotti's relation. A single permittivity is a mean over directions, and the single index and the reflectance follow from the mean electronic permittivity. The principal indices are listed lowest first, and the birefringence is their spread.", "Tensors have x along a and y in the plane of a and b, and a Born tensor is that of the atom at its site's listed position, with a row for each direction of the field.", "The listed frequencies are harmonic, at Γ and transverse, with each degenerate set given once. Stability away from Γ wasn't calculated.", "The static permittivity is for a cell that keeps its shape, so it leaves out any part from a piezoelectric strain.", "The values leave out spin–orbit coupling.", "The remaining notes are on the crystal's structure and ground state.", "With spin–orbit coupling a gap in r²SCAN is usually too narrow, so it needn't be nearer the real one than the gap without."], "caution": "Some of these results are doubtful; see the notes after them.", "values": {"static_permittivity": 14.6, "electronic_permittivity": 12.7, "ionic_permittivity": 1.92, "refractive_index": 3.56, "principal_refractive_indices": [3.541, 3.573, 3.573], "birefringence": 0.033, "reflectance_below_the_gap": 0.315, "electronic_polarisability_Å3_per_formula_unit": 36.1, "static_permittivity_tensor": [[14.7, 0, 0], [0, 14.7, 0], [0, 0, 14.3]], "electronic_permittivity_tensor": [[12.8, 0, 0], [0, 12.8, 0], [0, 0, 12.5]], "born_charges_e": [{"site": "Be", "mean": 1.17, "tensor": [[1.19, 0, 0], [0, 1.19, 0], [0, 0, 1.13]]}, {"site": "Zn", "mean": 1.74, "tensor": [[1.8, 0, 0], [0, 1.8, 0], [0, 0, 1.62]]}, {"site": "Sn", "mean": 2.4, "tensor": [[2.39, -0.26, 0], [0.26, 2.39, 0], [0, 0, 2.42]]}, {"site": "As", "mean": -1.93, "tensor": [[-1.94, 0.04, -0.11], [0.04, -1.94, -0.11], [-0.1, -0.1, -1.9]]}], "infrared_active_frequencies_cm-1": [75, 109, 110, 195, 210, 223, 226, 238, 443, 482], "permittivity_that_each_adds": [0.08, 0.14, 0.1, 0.19, 0.04, 0.03, 0.71, 0.38, 0.08, 0.17], "other_optical_frequencies_cm-1": [84, 185, 189, 207, 244], "highest_polar_longitudinal_frequency_cm-1": 487}, "structure": {"cell": {"a": 5.781, "c": 11.359}, "sites": [["Be", "2a", 0, 0, 0], ["Zn", "2b", 0, 0, 0.5], ["Sn", "4d", 0, 0.5, 0.25], ["As", "8i", 0.2364, 0.2364, 0.1066]], "relaxed_in": "r²SCAN", "starting_structure": "a calculated one from the Alexandria database"}, "ground_state": {"method": "r²SCAN", "program": "dft", "energy_above_hull_meV_per_atom": 4, "magnetic_order": "none"}, "notes_on_the_results": {"notes": ["The k-mesh may be coarse for the vibrations. It wasn't refined further, since a small error in their forces would change the static permittivity by under 4%.", "The least direct gap is only 0.60 eV in r²SCAN, whose gaps are usually too narrow, so the electronic permittivity and the figures that grow with it may be too large. In our tests r²SCAN's ε∞ was 7% above measurement in GaAs, but 29% in Cu₂O, whose band edge has d states.", "Of the 1.92 that the ions add to the mean permittivity, 0.71 comes from the vibration at 226 cm⁻¹ (kinetic energy 64% As and 33% Sn), 0.38 from that at 238 cm⁻¹ (56% Sn and 43% As) and 0.19 from that at 195 cm⁻¹ (35% As, 34% Sn and 29% Zn). The lowest vibration that adds 0.1 or more is at 109 cm⁻¹ (55% Sn and 43% As), and adds 0.14. The polar vibrations' mean frequency, weighted by what each adds and taken over inverse squares, is 196 cm⁻¹. That leaves out those under 109 cm⁻¹, which together add only 0.08.", "The lowest optical vibration's kinetic energy is 44% As, 29% Zn and 26% Sn, and the highest one's 93% Be.", "The remaining notes are on the crystal's structure and ground state.", "In r²SCAN, a gap as narrow as this crystal's is often half the real one, or less."]}, "run_times": {"this_property": ["r²SCAN DFPT Γ-point phonons, permittivity and Born charges with their ground state (8 atoms, 200 k-points, further k-points of its own for the field's response): 1.7 min on 16 vCPUs (AMD EPYC)."]}}